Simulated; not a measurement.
{"step": "BN* → B* + N*", "face": "Ir(111)", "about": "Part of a survey of atoms and small clusters of C, B, Si and P, some with N or O, which a precursor or co-reactant might leave in the thermal atomic layer deposition of Ir on itself. The slab was cut from the crystal at rev-vdW-DF2's lattice (a = 3.859 Å), and is 11.1 Å thick, with its lowest 67% of atoms held. In rev-vdW-DF2's tests of this slab with Cl, CO and an adatom, a finer k-mesh than the energies' moved an energy of adsorption by up to 0.02 eV (1.0%), a wider cell (where the site was the same) by 0.05 eV (2.3%), and more held layers by 0.06 eV (2.9%), where the percentages are of those energies' mean size.", "method": "Plane-wave PAW DFT in our DFT code. rev-vdW-DF2 made the structures and vibrations, from starts that learned potentials proposed, and r²SCAN+rVV10, optB88-vdW and RPBE are single points on those structures. optB88-vdW is close kin to rev-vdW-DF2, so their agreement shows little, and RPBE has no dispersion, so it binds large fragments too weakly. A star marks what is adsorbed. Each fragment is alone in its cell on a clean face, where a film that grows is crowded and rough. Energies are electronic, with no zero-point energy unless they say so. The slab is Ir96, with its lowest 64 atoms held, in a cell of 1.03 nm² by 25 Å, with a dipole correction. Its k-mesh is 2×2 shifted for structures and 3×3 shifted for energies, which are extrapolated from a Gaussian smearing of 0.2 eV. Each energy had a search for lower electronic states. rev-vdW-DF2's also tested for a magnet, and the other methods have spin only where it found one. Wavenumbers are with the slab held still, so by the reduced mass the stretch of a bond to one of its atoms is too low, by up to about half where that atom is much the lighter. Reactants and products are each at their lowest found, and apart, from runs that aren't among those timed here. Atoms count as bonded within 1.22 times the sum of their covalent radii plus 0.1 Å, and hollows of different stacking aren't told apart.", "search": "The learned potential PET-MAD began 18 scans and 40 guesses with the bonds half made, and refined the lowest, which it also tried at 24 other places. Another learned potential climbed from 32 copies of the lowest tops. DFT tried 3 of the lowest paths, and a lower one may exist. Moves between sites and conformers are taken to be faster than the step. One calculator jumped between all these structures, which is the likely cause of any warning on its trajectory's energy.", "known_errors": ["Against 15 barriers of small molecules on Ru, Rh, Ir and NiAl, derived from measurements (three are those of functionals that match molecular beams, one of them RPBE), the mean absolute error was 0.41 eV (46% of the mean size) in rev-vdW-DF2, 0.50 (55%) in r²SCAN+rVV10, 0.35 (39%) in optB88-vdW and 0.16 (18%) in RPBE. On average rev-vdW-DF2 put the 7 from the gas 0.56 eV (77%) too low, the 5 splittings on the surface 0.29 eV (31%) too low and the 3 recombinations 0.28 eV (22%) too high. In rev-vdW-DF2, 29 differences between them of over 0.2 eV (0.87 on average) were 58% off, and 86% had the right sign. So rev-vdW-DF2 missed our pass mark (0.2 eV and 25%, with differences under 50% off and 85% right in sign). RPBE met it. Trends between faces are barely tested. No measured case had a halogen, a precursor or a large ligand, or was on Mo or a silicide.", "No measured case had B, Si, P, a bare cluster or a C–C scission, and the error in an energy of formation grows with each atom.", "A random 162 steps were searched again on PET-MAD alone, about three times as hard and from another seed. In rev-vdW-DF2 its top was over 0.1 eV lower (about 14% of a typical barrier) in 24, and that much higher in 11. Only 10 of the lower ones were converged saddles that lead to the products, and those were at most 0.5 eV lower.", "As a test of the program alone, VASP made r²SCAN+rVV10 single points on the same structures for 1099 steps of smaller fragments without spin. Its barriers differed from our DFT code's by a mean 0.004 eV (0.6% of their mean size), and by at most 0.03."], "outcome": "The top is a saddle that was converged on DFT's forces, with a negative curvature along its mode. DFT relaxations from its two sides gave the structures before and after it. Those could stop at 0.05 eV/Å, so either may be a shelf and no true minimum.", "top_above_the_reactants_eV": {"rev-vdW-DF2": 1.07, "r²SCAN+rVV10": 1.1, "optB88-vdW": 1.06, "RPBE": 1.06, "range": "0.04 eV, 4% of their mean size (0.04 eV without RPBE)"}, "reaction_energy_eV": {"rev-vdW-DF2": -0.4, "r²SCAN+rVV10": -0.48, "optB88-vdW": -0.37, "RPBE": -0.35, "range": "0.13 eV, 32% of their mean size (0.11 eV without RPBE)", "signs": "agree"}, "rates": {"about": "By transition-state theory, at kT/h over the highest in free energy of the top and the two sides, with no tunnelling, diffusion or count of equivalent paths. Where two fragments meet, a constant is per site, and is to be multiplied by both coverages. The adsorbate's atoms vibrate harmonically on a rigid slab, with imaginary modes and those under 50 cm⁻¹ raised to that, which understates the entropy of what is loosely bound.", "°C": [200, 300, 400], "forward": {"rev-vdW-DF2_zero_point_change_to_the_top_eV": -0.03, "rev-vdW-DF2_prefactor_over_the_top_at_300_°C_per_s": "5.1e+12", "log10_rate_constant_per_s": {"rev-vdW-DF2": [1.6, 3.6, 5.0], "r²SCAN+rVV10": [1.3, 3.3, 4.7], "optB88-vdW": [1.7, 3.7, 5.0], "RPBE": [1.7, 3.7, 5.0], "range": [0.4, 0.4, 0.3], "range_without_RPBE": [0.4, 0.4, 0.3]}}, "backward": {"rev-vdW-DF2_zero_point_change_to_the_top_eV": -0.03, "rev-vdW-DF2_prefactor_over_the_top_at_300_°C_per_s": "1.0e+13", "log10_rate_constant_per_s": {"rev-vdW-DF2": [-2.3, 0.4, 2.3], "r²SCAN+rVV10": [-3.5, -0.6, 1.5], "optB88-vdW": [-1.9, 0.7, 2.6], "RPBE": [-1.7, 0.9, 2.8], "range": [1.8, 1.5, 1.3], "range_without_RPBE": [1.6, 1.3, 1.1]}}}, "in_rev-vdW-DF2": {"apart": {"BN*": "B to 3 Ir; N to 3 Ir", "B*": "B to 3 Ir", "N*": "N to 3 Ir"}, "along_the_path": {"before": {"eV_against_the_top_on_the_structures_mesh": -1.03, "parting_B1–N2_Å": 1.43, "bonded": "B to 3 Ir; N to 3 Ir"}, "top": {"eV_against_the_top_on_the_structures_mesh": 0.0, "parting_B1–N2_Å": 2.23, "bonded": "B to 3 Ir; N to 3 Ir"}, "after": {"eV_against_the_top_on_the_structures_mesh": -0.84, "parting_B1–N2_Å": 2.97, "bonded": "B to 3 Ir; N to 3 Ir"}}, "at_the_top": {"bonds_to_the_slab_Å": {"B1–Ir(s)": [1.92, 1.98, 2.51], "N2–Ir(s)": [1.91, 1.98, 2.12]}, "bader_charge_e": -0.18, "bader_charges_e": {"B1": 0.56, "N2": -0.74}, "work_function_eV": {"clean": 5.75, "with_it": 5.73}, "d_band_centre_of_the_bonded_atoms_when_clean_eV": -2.13, "largest_move_of_a_slab_atom_Å": 0.23, "wavenumbers_cm-1": "280i 319 417 499 584 648", "structure_Å": "B1 0.00 0.00 1.36; N2 -1.57 1.57 1.29; Ir(s) 1.41 -0.23 0.07; Ir(s) -0.07 2.20 0.16; Ir(s) -1.58 -0.23 0.19; Ir(s) -2.91 2.24 0.09"}}, "run_times": ["a search for a fragment's poses with the learned potential PET-MAD (98 atoms): 179 s on 16 vCPUs (AMD EPYC).", "a search for a step's saddles with the learned potential PET-MAD (98 atoms): 481 s on 16 vCPUs (AMD EPYC).", "rev-vdW-DF2 search for a saddle and its ends in our DFT code, with the learned potential PET-MAD choosing the steps, 2 runs (98 atoms): 695 to 1,624 s each on 16 vCPUs (AMD EPYC, Intel Xeon).", "rev-vdW-DF2 relaxation of a slab in our DFT code (96 atoms): 58 s on 16 vCPUs (AMD EPYC).", "rev-vdW-DF2 single point on a slab in our DFT code, with a search for lower electronic states, 3 runs (96 to 98 atoms): 31 to 459 s each on 16 vCPUs (AMD EPYC).", "r²SCAN+rVV10 single point on a slab in our DFT code, with a search for lower electronic states, 2 runs (96 to 98 atoms): 200 to 505 s each on 16 vCPUs (AMD EPYC, Intel Xeon).", "optB88-vdW single point on a slab in our DFT code, with a search for lower electronic states, 2 runs (96 to 98 atoms): 49 to 69 s each on 16 vCPUs (AMD EPYC).", "RPBE single point on a slab in our DFT code, with a search for lower electronic states, 2 runs (96 to 98 atoms): 59 to 123 s each on 16 vCPUs (AMD EPYC, Intel Xeon).", "searches for saddles and their ends with a learned potential, and not DFT (98 atoms): 12 s on one shared H100.", "rev-vdW-DF2 force constants of an adsorbate by finite differences in our DFT code (98 atoms): 319 s on 16 vCPUs (AMD EPYC)."]}